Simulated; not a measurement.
{"subject": "A step of wet etching: the Si–N bond of Si(NH₂)₂–NH in the ring Si(NH₂)₂NH(SiH₂NH)₂, attacked in water by water, with 3 further water molecules", "context": "The cluster is a free molecule that stands for one site of silicon nitride, with no lattice to hold it. The etchant is met in rinses and every aqueous bath. Clusters and etchants are crossed systematically, so this needn't be a workable etch, and one step's rate isn't a film's etch rate.", "cluster_smiles": "N[Si:1]1(N)N[SiH2]N[SiH2][NH:2]1", "etchant_smiles": "[OH2:3]", "numbered_atoms": "1 is the centre, 2 leaves it, and 3 or an atom like it attacks. Protons on N, O, S and halogens are free to move, so the names are of the starting forms.", "total_charge": 0, "method": {"search": "A learned potential (OrbMol-v2), with a correction for the solvent that we fitted to DFT, searched at random for the complexes, intermediates and saddles, with protons passing directly or by way of the other molecules. It kept only paths on which the named etchant breaks the named bond, though a water may bind the centre too, and which leave the cluster's other bonds whole. So an attack by another of the molecules, on another bond or on a capping group may be faster. Most of that search ran on a quicker network that we taught to copy the potential, which then refined the lowest. All structures are closed shells, so no path by way of radicals, or of the solid's own electrons and holes, was searched.", "structures_and_vibrations": "B3LYP-D4 in PySCF, in a C-PCM continuum of water with SMD's radii (but at least 2 Å for metals), then converged the lowest candidates, followed each saddle downhill to both its ends by relaxations in short steps, and gave the vibrations, by differences of its forces. Its basis is def2-SVP on H to F, and def2-TZVP on heavier atoms without the main groups' f functions, with diffuse functions on N, chalcogens and halogens. Every structure, vibration and energy here is from DFT or beyond. ", "energies": "Final energies are single points by PySCF, in the def2-TZVPD basis with density fitting, in SMD's continuum of water at 25 °C, with SMD18's radii for Br and I and at least 2 Å for each metal. Elements past Kr have def2's scalar-relativistic core potentials, and there is no other relativity, no spin–orbit coupling and no counterpoise correction. The second continuum is C-PCM, with 1.2 times the van der Waals radii (1.32 Å for H, and at least 2.4 Å for metals) and no surface tensions. The values in a vacuum are on the same structures. There most ions with two or more negative charges don't bind their last electrons, which only the basis holds in. CCSD(T) is a composite estimate of its basis limit in a vacuum, with ωB97M-V's solvation energy added: Hartree–Fock in quadruple zeta, MP2's correlation extrapolated from triple and quadruple zeta (both by PySCF), and Psi4's DLPNO-CCSD(T) less its local MP2 in triple zeta, with its normal cut-offs, but for a tight one on pairs and looser ones on triples. The bases are jun-cc-pV(n+d)Z for H, B to F and Al to Cl, cc-pwCVnZ for the d block, and aug-cc-pwCVnZ less its highest diffuse shell for the heavier p block, with core potentials from Cu on. The d block's outer cores and the heavier p block's d shells are correlated, and other cores are frozen. On 14 small reactions of ours, the local approximation was 0.014 eV (0.6% of their mean size) from canonical CCSD(T) on average, and at most 0.04 eV (3%), and bound every complex a little too weakly.", "charges_and_bond_orders": "Charges, Wiberg's bond orders (both in intrinsic atomic orbitals) and frontier levels are ωB97M-V's in SMD. Atoms are numbered by their lines in that point's own structure, and angles are in degrees.", "free_energies": "A free energy adds to each method's energy the zero-point and thermal terms of a rigid rotor and harmonic oscillator, with Grimme's free-rotor entropy for soft modes, at 1 mol/L. Each state is the lowest arrangement that was found for it, with no symmetry number or entropy of conformers, so values are for one bond. Changes of conformer and of hydrogen bonds, the moves of protons away from an intermediate's centre or within the reactants' and products' complexes, and a metal's uptake of water are all taken to be fast.", "barriers_and_rates": "The barrier is the largest rise in free energy along the path, from the separate reactants, their complex, or any intermediate that is reached before that rise's top. B3LYP-D4, with estimated thermal terms, judges which minima off the path are so reached. But where such a minimum seemed deep enough to raise the barrier, and its way in lay within about 30 kJ/mol of that top, ωB97M-V at 25 °C settles it for all methods. Every method's barrier is along the path that is lowest by ωB97M-V, which needn't be its own lowest. Rates are Eyring's, with no tunnelling or recrossing. The continuum is that of pure water at 25 °C at every temperature, which is a rough stand-in for a hot or concentrated bath, and its own entropy is counted in the energy. Bringing molecules together costs a gas's entropy here, so a barrier from the separate reactants probably grows too fast with temperature, by roughly 15 kJ/mol in 100 K, and these rates give no reliable activation energy."}, "known_errors": "These calculations missed their check against measurements, in every method. On 31 measured rates of molecules in water, ωB97M-V's barriers are 13 kJ/mol (17%) off on average, which is over a hundredfold in rate. It orders 49 of 53 clearly different pairs of molecules' rates rightly, but its differences are about as far off as the measured ones are large. Against 19 etch rates of Si, Ge and their compounds, each taken as one site's barrier, it's 27 kJ/mol (30%) off, and orders only 16 of 21 clear pairs rightly, so it doesn't predict selectivities. Its 22 activation energies are 30 kJ/mol (51%) too low on average. No molecule tested an oxidation, fluoride's attack on Si, or any bond of Si or Ge but Si–O, and nothing tested HfO₂, ZrO₂, a low-k film or any III–V compound but AlN. For Si–N bonds, ωB97M-V's barriers are 38 kJ/mol (40%) too low on average against six etch rates of silicon nitride, and they wrongly make it faster than silica in dilute HF. In our own tests, three new searches in place of the one, with an earlier and less thorough way of following them up, moved 102 barriers by 4 kJ/mol (6%) on average, 13 of them by over 10, and by at most 26. Converging and vibrating the structures again in a triple-zeta basis on every atom moved 21 smaller cases' barriers by 1.2 kJ/mol (1.4%) on average, and by at most 4. The forces leave out the grid's response. Adding it, on a finer grid, moved 34 structures' free energies by 0.3 kJ/mol on average (0.4% of a typical barrier), and by at most 3.", "separate_reactants": {"about": "The zero of every level is the cluster alone at 1 mol/L, and the etchant together with its waters at 13.8 mol/L, which is pure water's 55.3 shared among such clusters, each in the continuum.", "cluster": {"centre": "Si2", "centre's_charge": 1.74, "centre's_neighbours": [{"atoms": "Si2–N8", "group": "NH(Si), which leaves", "length_ang": 1.729, "bond_order": 0.75, "charge": -1.21, "hydrogen_bonds_accepted": 0}, {"atoms": "Si2–N1", "group": "NH₂", "length_ang": 1.717, "bond_order": 0.82, "charge": -1.05, "hydrogen_bonds_accepted": 0, "angle_from_the_leaving_atom": 105}, {"atoms": "Si2–N3", "group": "NH₂", "length_ang": 1.718, "bond_order": 0.82, "charge": -1.05, "hydrogen_bonds_accepted": 0, "angle_from_the_leaving_atom": 121}, {"atoms": "Si2–N4", "group": "NH(Si)", "length_ang": 1.736, "bond_order": 0.74, "charge": -1.2, "hydrogen_bonds_accepted": 0, "angle_from_the_leaving_atom": 103}], "highest_filled_eV": -9.247, "lowest_empty_eV": 0.803}, "etchant_with_its_waters": {"molecules": "4 H₂O", "highest_filled_eV": -11.552}}, "mechanism": "associative: the centre takes a new group, and the bond breaks afterwards", "lowest_path_found": [{"point": "the reactants' complex", "molecules": "Si₃H₁₁N₅ + 4 H₂O", "free_energy_at_25_C_kJ_per_mol": {"ωB97M-V": 14.5, "PBE0-D3(BJ)": 6.1, "r²SCAN-D4": 6.7, "LC-ωPBE-D3(BJ)": 11.8, "ωB97M-V in C-PCM": 22.8}, "energy_without_thermal_terms_by_ωB97M-V_kJ_per_mol": -41.2, "centre": "Si2", "centre's_charge": 1.75, "centre's_neighbours": [{"atoms": "Si2–N8", "group": "NH(Si), which leaves", "length_ang": 1.715, "bond_order": 0.79, "charge": -1.19, "hydrogen_bonds_accepted": 0}, {"atoms": "Si2–N1", "group": "NH₂", "length_ang": 1.734, "bond_order": 0.77, "charge": -1.02, "hydrogen_bonds_accepted": 1, "angle_from_the_leaving_atom": 114}, {"atoms": "Si2–N3", "group": "NH₂", "length_ang": 1.738, "bond_order": 0.76, "charge": -1.01, "hydrogen_bonds_accepted": 1, "angle_from_the_leaving_atom": 107}, {"atoms": "Si2–N4", "group": "NH(Si)", "length_ang": 1.73, "bond_order": 0.77, "charge": -1.19, "hydrogen_bonds_accepted": 0, "angle_from_the_leaving_atom": 104}]}, {"point": "saddle 1", "what": "Between the two ends of its descents, Si2–O9 forms.", "unstable_mode_per_cm": "112i", "that_mode_mostly_changes": ["Si2–O9"], "free_energy_at_25_C_kJ_per_mol": {"ωB97M-V": 78.9, "PBE0-D3(BJ)": 73.3, "r²SCAN-D4": 67.1, "LC-ωPBE-D3(BJ)": 75.6, "ωB97M-V in C-PCM": 81.9}, "energy_without_thermal_terms_by_ωB97M-V_kJ_per_mol": 26.2, "centre": "Si2", "centre's_charge": 1.74, "centre's_neighbours": [{"atoms": "Si2–N8", "group": "NH(Si), which leaves", "length_ang": 1.739, "bond_order": 0.76, "charge": -1.2, "hydrogen_bonds_accepted": 0}, {"atoms": "Si2–N1", "group": "NH₃", "length_ang": 1.853, "bond_order": 0.53, "charge": -0.79, "hydrogen_bonds_accepted": 0, "angle_from_the_leaving_atom": 102}, {"atoms": "Si2–N3", "group": "NH₂", "length_ang": 1.699, "bond_order": 0.87, "charge": -1.03, "hydrogen_bonds_accepted": 0, "angle_from_the_leaving_atom": 103}, {"atoms": "Si2–N4", "group": "NH(Si)", "length_ang": 1.708, "bond_order": 0.81, "charge": -1.19, "hydrogen_bonds_accepted": 0, "angle_from_the_leaving_atom": 103}, {"atoms": "Si2–O9", "group": "OH", "length_ang": 2.602, "bond_order": 0.14, "charge": -0.92, "hydrogen_bonds_accepted": 2, "angle_from_the_leaving_atom": 176}]}, {"point": "intermediate 1", "what": "an adduct", "molecules": "Si₃H₁₃N₅O + 3 H₂O", "free_energy_at_25_C_kJ_per_mol": {"ωB97M-V": 2.4, "PBE0-D3(BJ)": -0.2, "r²SCAN-D4": -5.1, "LC-ωPBE-D3(BJ)": -0.4, "ωB97M-V in C-PCM": 14.0}, "energy_without_thermal_terms_by_ωB97M-V_kJ_per_mol": -66.4, "centre": "Si2", "centre's_charge": 1.71, "centre's_neighbours": [{"atoms": "Si2–N8", "group": "NH(Si), which leaves", "length_ang": 1.83, "bond_order": 0.62, "charge": -1.17, "hydrogen_bonds_accepted": 1}, {"atoms": "Si2–N1", "group": "NH₂", "length_ang": 1.754, "bond_order": 0.75, "charge": -1.0, "hydrogen_bonds_accepted": 1, "angle_from_the_leaving_atom": 94}, {"atoms": "Si2–N3", "group": "NH₃", "length_ang": 2.078, "bond_order": 0.37, "charge": -0.76, "hydrogen_bonds_accepted": 0, "angle_from_the_leaving_atom": 175}, {"atoms": "Si2–N4", "group": "NH(Si)", "length_ang": 1.743, "bond_order": 0.76, "charge": -1.18, "hydrogen_bonds_accepted": 0, "angle_from_the_leaving_atom": 97}, {"atoms": "Si2–O9", "group": "OH", "length_ang": 1.706, "bond_order": 0.65, "charge": -0.88, "hydrogen_bonds_accepted": 1, "angle_from_the_leaving_atom": 94}]}, {"point": "saddle 2", "what": "Between the two ends of its descents, H23 moves from O9 to N8.", "unstable_mode_per_cm": "979i", "that_mode_mostly_changes": ["O9–H23", "N8–H23"], "free_energy_at_25_C_kJ_per_mol": {"ωB97M-V": 37.8, "PBE0-D3(BJ)": 25.3, "r²SCAN-D4": 18.7, "LC-ωPBE-D3(BJ)": 28.4, "ωB97M-V in C-PCM": 44.9}, "energy_without_thermal_terms_by_ωB97M-V_kJ_per_mol": -20.0, "centre": "Si2", "centre's_charge": 1.73, "centre's_neighbours": [{"atoms": "Si2–N8", "group": "NH₂(Si), which leaves", "length_ang": 1.928, "bond_order": 0.52, "charge": -1.05, "hydrogen_bonds_accepted": 0}, {"atoms": "Si2–N1", "group": "NH₃", "length_ang": 2.049, "bond_order": 0.39, "charge": -0.76, "hydrogen_bonds_accepted": 0, "angle_from_the_leaving_atom": 175}, {"atoms": "Si2–N3", "group": "NH₂", "length_ang": 1.743, "bond_order": 0.77, "charge": -1.01, "hydrogen_bonds_accepted": 1, "angle_from_the_leaving_atom": 91}, {"atoms": "Si2–N4", "group": "NH(Si)", "length_ang": 1.752, "bond_order": 0.71, "charge": -1.19, "hydrogen_bonds_accepted": 0, "angle_from_the_leaving_atom": 96}, {"atoms": "Si2–O10", "group": "OH", "length_ang": 1.667, "bond_order": 0.74, "charge": -0.94, "hydrogen_bonds_accepted": 0, "angle_from_the_leaving_atom": 94}], "other_changing_bonds": [{"atoms": "N8–H23", "length_ang": 1.246, "bond_order": 0.47}, {"atoms": "O9–H23", "length_ang": 1.274, "bond_order": 0.38}]}, {"point": "intermediate 2", "what": "an adduct", "molecules": "Si₃H₁₄N₅O⁺ + OH⁻ + 2 H₂O", "free_energy_at_25_C_kJ_per_mol": {"ωB97M-V": 35.9, "PBE0-D3(BJ)": 26.6, "r²SCAN-D4": 21.0, "LC-ωPBE-D3(BJ)": 27.3, "ωB97M-V in C-PCM": 45.9}, "energy_without_thermal_terms_by_ωB97M-V_kJ_per_mol": -28.1, "centre": "Si2", "centre's_charge": 1.74, "centre's_neighbours": [{"atoms": "Si2–N8", "group": "NH₂(Si), which leaves", "length_ang": 2.036, "bond_order": 0.42, "charge": -0.96, "hydrogen_bonds_accepted": 0}, {"atoms": "Si2–N1", "group": "NH₃", "length_ang": 2.0, "bond_order": 0.42, "charge": -0.76, "hydrogen_bonds_accepted": 0, "angle_from_the_leaving_atom": 175}, {"atoms": "Si2–N3", "group": "NH₂", "length_ang": 1.736, "bond_order": 0.78, "charge": -1.01, "hydrogen_bonds_accepted": 1, "angle_from_the_leaving_atom": 88}, {"atoms": "Si2–N4", "group": "NH(Si)", "length_ang": 1.746, "bond_order": 0.71, "charge": -1.2, "hydrogen_bonds_accepted": 0, "angle_from_the_leaving_atom": 94}, {"atoms": "Si2–O10", "group": "OH", "length_ang": 1.643, "bond_order": 0.8, "charge": -0.96, "hydrogen_bonds_accepted": 0, "angle_from_the_leaving_atom": 92}]}, {"point": "saddle 3", "what": "Between the two ends of its descents, Si2–N8 breaks and H29 moves from O9 to O10.", "unstable_mode_per_cm": "305i", "that_mode_mostly_changes": ["O10–H29", "O9–H29"], "free_energy_at_25_C_kJ_per_mol": {"ωB97M-V": 31.0, "PBE0-D3(BJ)": 22.7, "r²SCAN-D4": 15.0, "LC-ωPBE-D3(BJ)": 21.6, "ωB97M-V in C-PCM": 43.6}, "energy_without_thermal_terms_by_ωB97M-V_kJ_per_mol": -22.0, "note": "By ωB97M-V, with the thermal terms, it lies under a neighbouring minimum, and so is no barrier from that side.", "centre": "Si2", "centre's_charge": 1.73, "centre's_neighbours": [{"atoms": "Si2–N8", "group": "NH₂(Si), which leaves", "length_ang": 2.059, "bond_order": 0.4, "charge": -0.95, "hydrogen_bonds_accepted": 0}, {"atoms": "Si2–N1", "group": "NH₃", "length_ang": 1.997, "bond_order": 0.42, "charge": -0.76, "hydrogen_bonds_accepted": 0, "angle_from_the_leaving_atom": 176}, {"atoms": "Si2–N3", "group": "NH₂", "length_ang": 1.718, "bond_order": 0.83, "charge": -1.03, "hydrogen_bonds_accepted": 0, "angle_from_the_leaving_atom": 89}, {"atoms": "Si2–N4", "group": "NH(Si)", "length_ang": 1.75, "bond_order": 0.7, "charge": -1.2, "hydrogen_bonds_accepted": 0, "angle_from_the_leaving_atom": 93}, {"atoms": "Si2–O9", "group": "OH", "length_ang": 1.64, "bond_order": 0.79, "charge": -0.97, "hydrogen_bonds_accepted": 1, "angle_from_the_leaving_atom": 91}], "other_changing_bonds": [{"atoms": "O9–H29", "length_ang": 1.118, "bond_order": 0.52}, {"atoms": "O10–H29", "length_ang": 1.319, "bond_order": 0.34}]}, {"point": "the products' complex", "molecules": "Si₃H₁₅N₅O₂ + 2 H₂O", "free_energy_at_25_C_kJ_per_mol": {"ωB97M-V": -40.2, "PBE0-D3(BJ)": -40.2, "r²SCAN-D4": -53.4, "LC-ωPBE-D3(BJ)": -40.7, "ωB97M-V in C-PCM": -25.1}, "energy_without_thermal_terms_by_ωB97M-V_kJ_per_mol": -108.3, "centre": "Si2", "centre's_charge": 1.76, "centre's_neighbours": [{"atoms": "Si2–N8", "group": "NH₂(Si), which leaves", "length_ang": 4.678, "bond_order": 0, "charge": -1.03, "hydrogen_bonds_accepted": 1}, {"atoms": "Si2–N1", "group": "NH₃", "length_ang": 1.999, "bond_order": 0.41, "charge": -0.76, "hydrogen_bonds_accepted": 0}, {"atoms": "Si2–N3", "group": "NH₃", "length_ang": 2.035, "bond_order": 0.39, "charge": -0.76, "hydrogen_bonds_accepted": 0}, {"atoms": "Si2–N4", "group": "NH(Si)", "length_ang": 1.746, "bond_order": 0.72, "charge": -1.2, "hydrogen_bonds_accepted": 0}, {"atoms": "Si2–O9", "group": "OH", "length_ang": 1.687, "bond_order": 0.68, "charge": -0.93, "hydrogen_bonds_accepted": 0}, {"atoms": "Si2–O10", "group": "O", "length_ang": 1.602, "bond_order": 0.92, "charge": -1.1, "hydrogen_bonds_accepted": 2}]}], "barrier": {"at_25_C_kJ_per_mol": {"ωB97M-V": 78.9, "PBE0-D3(BJ)": 73.3, "r²SCAN-D4": 67.1, "LC-ωPBE-D3(BJ)": 75.6, "ωB97M-V in C-PCM": 81.9}, "range_over_the_methods_kJ_per_mol": 14.8, "that_range_as_percent_of_ωB97M-V's_barrier": 19, "by_ωB97M-V_it_runs": "from the separate reactants to saddle 1", "its_parts_by_ωB97M-V_kJ_per_mol": {"energy_in_a_vacuum": 33.8, "the_continuum": -7.6, "zero_point_energy": 6.5, "thermal_enthalpy": -1.8, "minus_T_times_entropy": 48.1}, "the_same_rise_by_the_structures'_B3LYP-D4_kJ_per_mol": 73.7}, "rates": [{"celsius": 25, "barrier_by_ωB97M-V_kJ_per_mol": 78.9, "log10_of_the_rate_per_second_in_pure_water": {"ωB97M-V": -1.0, "PBE0-D3(BJ)": -0.1, "r²SCAN-D4": 1.0, "LC-ωPBE-D3(BJ)": -0.5, "ωB97M-V in C-PCM": -1.6}}, {"celsius": 80, "barrier_by_ωB97M-V_kJ_per_mol": 88.4, "log10_of_the_rate_per_second_in_pure_water": {"ωB97M-V": -0.2, "PBE0-D3(BJ)": 0.6, "r²SCAN-D4": 1.5, "LC-ωPBE-D3(BJ)": 0.3, "ωB97M-V in C-PCM": -0.7}}, {"celsius": 160, "barrier_by_ωB97M-V_kJ_per_mol": 102.5, "log10_of_the_rate_per_second_in_pure_water": {"ωB97M-V": 0.6, "PBE0-D3(BJ)": 1.3, "r²SCAN-D4": 2.0, "LC-ωPBE-D3(BJ)": 1.0, "ωB97M-V in C-PCM": 0.2}}], "net_reaction": {"about": "That bond's reaction with the neutral reagent, between separate molecules in the continuum with no explicit water, each at 1 mol/L but for water, which is pure. Against eight measured equilibria, ωB97M-V's net reactions are 28 kJ/mol (109%) too favourable for the four in which HF replaces a borate's OH, and 6 (47%) off on average for the rest.", "smiles": "N[Si]1(N)N[SiH2]N[SiH2]N1 + O >> N[SiH2]N[SiH2]N[Si](N)(N)O", "free_energy_at_25_C_kJ_per_mol": {"ωB97M-V": -29.6, "PBE0-D3(BJ)": -30.7, "r²SCAN-D4": -36.2, "LC-ωPBE-D3(BJ)": -26.7, "CCSD(T)": -25.9, "ωB97M-V in C-PCM": -31.9}, "energy_without_thermal_terms_by_ωB97M-V_kJ_per_mol": -65.0}, "starts_in_the_search": 9846, "series": ["Si(NH₂)₂ in a ring of NH and SiH₂, in which what changes is the ring's size", "Si(NH₂)₂–NH in the ring Si(NH₂)₂NH(SiH₂NH)₂ with each etchant"], "structures_ang": {"the separate cluster": ["N -1.972 -1.270 1.023", "Si -0.538 -1.023 0.110", "N -0.107 -2.603 -0.409", "N 0.904 -0.410 0.858", "Si 1.445 1.198 1.162", "N 0.915 2.140 -0.181", "Si 0.084 1.504 -1.559", "N -0.930 0.209 -1.038", "H -2.522 -0.470 1.327", "H -2.019 -2.021 1.708", "H -0.824 -3.228 -0.771", "H 0.777 -2.756 -0.890", "H 1.495 -1.135 1.268", "H 0.911 1.803 2.416", "H 2.924 1.151 1.323", "H 0.984 3.156 -0.107", "H -0.739 2.572 -2.177", "H 1.061 1.038 -2.584", "H -1.848 0.144 -1.478"], "the reactants' complex": ["N -0.449 2.210 -0.593", "Si -0.715 0.527 -0.914", "N 0.419 0.189 -2.186", "N -2.392 0.228 -1.215", "Si -3.345 -1.200 -1.033", "N -2.639 -2.075 0.273", "Si -1.392 -1.500 1.324", "N -0.328 -0.499 0.405", "O 2.018 2.465 0.834", "O 3.049 -1.313 0.982", "O 2.114 0.495 2.844", "O 2.979 0.562 -1.002", "H -0.214 2.801 -1.393", "H -1.159 2.688 -0.037", "H 0.391 0.801 -3.004", "H 0.433 -0.778 -2.515", "H -2.891 1.018 -1.626", "H -4.751 -0.772 -0.796", "H -3.373 -2.081 -2.234", "H -2.928 -3.046 0.394", "H -1.970 -0.748 2.473", "H -0.642 -2.654 1.880", "H 0.653 -0.521 0.684", "H 1.129 2.396 0.400", "H 1.984 1.832 1.587", "H 2.461 -2.047 0.746", "H 2.403 -0.232 2.239", "H 1.232 0.233 3.149", "H 3.033 -0.702 0.198", "H 2.117 0.414 -1.475", "H 2.773 1.306 -0.389"], "saddle 1": ["N 1.121 0.906 -0.404", "Si 0.493 -0.828 -0.575", "N 0.760 -1.332 -2.176", "N -0.936 -1.002 0.344", "Si -1.162 -1.879 1.815", "N 0.311 -1.836 2.719", "Si 1.888 -1.924 2.031", "N 1.662 -1.741 0.332", "O -1.190 0.683 -1.862", "O -2.491 2.083 -0.168", "O -0.444 2.257 1.579", "O 0.499 2.200 -3.014", "H 0.612 1.430 0.344", "H 2.113 0.905 -0.145", "H 0.180 -1.000 -2.939", "H -0.201 3.186 1.710", "H -1.733 -0.480 -0.017", "H -1.569 -3.283 1.532", "H -2.245 -1.249 2.610", "H 0.237 -1.658 3.721", "H 2.590 -3.218 2.256", "H 2.736 -0.874 2.663", "H 2.413 -2.141 -0.231", "H -2.742 2.916 -0.593", "H 1.151 -2.254 -2.353", "H -2.002 1.531 -0.896", "H -0.265 1.614 -2.650", "H 1.033 1.458 -1.275", "H -1.242 2.278 0.982", "H -1.765 0.138 -2.416", "H 0.189 3.113 -2.925"], "intermediate 1": ["N -0.139 -1.528 -1.163", "Si -0.566 -0.117 -0.212", "N -2.010 -1.345 0.642", "N -1.863 0.971 -0.628", "Si -1.712 2.480 -1.454", "N -0.382 3.393 -0.825", "Si 1.093 2.566 -0.480", "N 0.806 0.907 -0.859", "O -0.023 -0.057 1.404", "O 1.730 -2.999 0.389", "O 0.466 -2.351 2.843", "O 3.176 -0.570 0.056", "H -0.863 -2.207 -1.393", "H 0.429 -1.368 -1.994", "H -2.740 -1.635 -0.015", "H -1.603 -2.201 1.028", "H -2.817 0.726 -0.368", "H -2.966 3.255 -1.276", "H -1.526 2.257 -2.917", "H -0.506 4.386 -0.628", "H 1.456 2.711 0.956", "H 2.238 3.069 -1.285", "H 1.042 0.697 -1.831", "H 2.405 -0.036 -0.248", "H -2.482 -0.875 1.419", "H 1.376 -2.903 1.300", "H 0.831 0.388 1.505", "H 1.055 -2.128 3.580", "H 0.260 -1.488 2.409", "H 1.047 -2.540 -0.170", "H 2.788 -1.458 0.215"], "saddle 2": ["N 0.313 2.059 2.024", "Si -0.089 0.608 0.634", "N 1.107 -0.360 1.453", "N -1.764 0.617 1.149", "Si -2.739 -0.673 1.739", "N -2.646 -1.862 0.492", "Si -1.891 -1.458 -1.000", "N -0.304 -0.738 -0.730", "O 0.556 0.472 -2.755", "O 0.331 1.801 -0.452", "O 3.053 -0.354 -2.746", "O 3.603 -0.014 -0.006", "H 0.086 1.775 2.981", "H -0.223 2.910 1.834", "H 1.068 -1.372 1.361", "H 3.392 -0.132 -0.960", "H -2.121 1.540 1.402", "H -2.291 -1.289 3.019", "H -4.101 -0.124 1.974", "H -2.871 -2.838 0.683", "H -2.660 -0.459 -1.777", "H -1.735 -2.697 -1.797", "H 0.073 -0.210 -1.793", "H 2.106 -0.027 -2.844", "H 1.394 -0.124 2.401", "H 0.390 1.507 -1.396", "H 0.387 -1.484 -0.602", "H 1.299 2.337 2.017", "H 3.590 0.265 -3.262", "H -0.054 0.439 -3.505", "H 2.741 -0.113 0.464"], "intermediate 2": ["N 0.378 2.032 1.929", "Si -0.070 0.611 0.596", "N 0.966 -0.475 1.468", "N -1.766 0.694 1.005", "Si -2.724 -0.517 1.763", "N -2.551 -1.874 0.706", "Si -1.937 -1.657 -0.879", "N -0.340 -0.856 -0.790", "O 0.603 0.656 -2.883", "O 0.464 1.658 -0.552", "O 3.086 -0.019 -2.715", "O 3.519 -0.449 0.015", "H 0.099 1.794 2.886", "H -0.095 2.910 1.696", "H 0.835 -1.481 1.389", "H 3.318 -0.286 -0.937", "H -2.145 1.640 1.065", "H -2.295 -0.932 3.126", "H -4.108 0.013 1.871", "H -2.730 -2.822 1.039", "H -2.756 -0.761 -1.722", "H -1.780 -2.979 -1.524", "H -0.123 -0.401 -1.715", "H 2.122 0.286 -2.859", "H 1.248 -0.250 2.420", "H 0.507 1.340 -1.531", "H 0.403 -1.556 -0.680", "H 1.380 2.246 1.951", "H 3.634 0.732 -2.984", "H 0.206 1.129 -3.627", "H 2.650 -0.424 0.476"], "saddle 3": ["N -2.166 2.013 0.008", "Si -1.165 0.308 0.291", "N -2.488 -0.267 1.225", "N 0.140 1.170 1.075", "Si 1.851 1.094 0.950", "N 2.251 -0.563 1.297", "Si 1.023 -1.654 1.799", "N -0.250 -1.517 0.554", "O -1.043 0.151 -1.337", "O 0.296 -1.652 -2.275", "O 2.833 -1.790 -1.536", "O -0.167 2.394 -2.562", "H -3.057 1.855 -0.473", "H -1.622 2.641 -0.592", "H -2.471 -1.123 1.770", "H 0.128 -1.764 -0.386", "H -0.172 1.971 1.627", "H 2.428 2.044 1.934", "H 2.388 1.441 -0.391", "H 3.225 -0.829 1.447", "H 0.362 -1.356 3.088", "H 1.574 -3.027 1.826", "H -0.992 -2.208 0.710", "H 2.777 -1.379 -0.656", "H -3.271 0.322 1.492", "H 1.881 -1.787 -1.854", "H -0.719 2.532 -3.346", "H -2.382 2.531 0.866", "H -0.470 -0.690 -1.799", "H -0.228 -2.405 -2.583", "H -0.492 1.542 -2.168"], "the products' complex": ["N -1.568 -1.850 1.815", "Si -1.644 -0.327 0.522", "N -1.901 1.268 -0.716", "N -0.529 0.582 1.512", "Si 0.434 1.989 1.252", "N 1.497 1.905 -0.110", "Si 2.879 0.894 -0.322", "N 2.616 -0.426 -1.408", "O -3.273 -0.240 0.951", "O -1.166 -1.243 -0.703", "O 0.065 -0.137 -2.779", "O 0.940 -2.708 -0.218", "H -1.842 -1.617 2.774", "H -2.199 -2.593 1.502", "H -1.069 1.434 -1.291", "H -2.165 2.158 -0.283", "H -0.284 0.131 2.393", "H 1.208 2.163 2.505", "H -0.405 3.189 1.001", "H 1.220 2.464 -0.920", "H 3.215 0.442 1.055", "H 4.007 1.661 -0.905", "H 3.397 -0.686 -2.011", "H 0.991 -0.132 -2.447", "H -2.642 1.041 -1.386", "H -0.632 -2.266 1.855", "H -0.437 -0.563 -2.020", "H 0.835 -3.539 -0.703", "H 0.103 -2.172 -0.422", "H -3.818 0.450 0.549", "H 2.165 -1.273 -1.041"]}, "run_times": ["search by a learned potential (OrbMol-v2) plus a model of solvation (31 atoms): 1,202 s on 32 vCPUs (AMD EPYC).", "convergence of saddles, with the descents to their ends, by B3LYP-D4 in C-PCM water, in PySCF, 3 runs (31 atoms): 748 to 919 s each on 16 vCPUs (AMD EPYC).", "relaxation of the lowest candidates by B3LYP-D4 in C-PCM water, in PySCF, 4 runs (31 atoms): 462 to 667 s each on 16 vCPUs (AMD EPYC, Intel Xeon).", "vibrations by B3LYP-D4 in C-PCM water, in PySCF, 7 runs (31 atoms): 730 to 979 s each on 32 vCPUs (AMD EPYC, Intel Xeon).", "search by a learned potential (OrbMol-v2) plus a model of solvation, 3 runs (12 to 22 atoms): 238 to 318 s each on 16 vCPUs (AMD EPYC).", "relaxation of the lowest candidates by B3LYP-D4 in C-PCM water, in PySCF, 2 runs (19 to 22 atoms): 188 to 298 s each on 8 vCPUs (AMD EPYC).", "vibrations by B3LYP-D4 in C-PCM water, in PySCF, 2 runs (19 to 22 atoms): 289 to 498 s each on 16 vCPUs (AMD EPYC, Intel Xeon).", "relaxation of the lowest candidates by B3LYP-D4 in C-PCM water, in PySCF, 2 runs (3 to 12 atoms): 17 to 133 s each on 4 vCPUs (AMD EPYC).", "vibrations by B3LYP-D4 in C-PCM water, in PySCF, 2 runs (3 to 12 atoms): 7 to 235 s each on 4 vCPUs (AMD EPYC, Intel Xeon).", "search by a learned potential (OrbMol-v2) plus a model of solvation (3 atoms): 10 s on 4 vCPUs (AMD EPYC).", "def2-TZVPD single points in PySCF, in four functionals in SMD water, and in ωB97M-V also in C-PCM and a vacuum, 7 runs (31 atoms): 466 to 816 s each on 8 vCPUs (AMD EPYC, Intel Xeon).", "def2-TZVPD single points in PySCF, in four functionals in SMD water, and in ωB97M-V also in C-PCM and a vacuum, 4 runs (3 to 22 atoms): 18 to 554 s each on 4 vCPUs (AMD EPYC, Intel Xeon)."]}